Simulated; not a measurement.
{"formula": "Y2O3", "space_group": "C2/m", "property": "orbital make-up of the electronic states", "method": {"name": "r²SCAN, with Löwdin's projections of the states", "program": "our DFT code", "known_error": "In our tests on 61 crystals, our DFT code and VASP agreed within 0.05 eV on a centre and 1 point on a share nine times in ten, but another choice of orbitals often changes a share by 10 to 60% of itself, and typically moves a centre by 0.1 eV, or by 0.3 for an early metal's d and 0.7 for a metal's p."}, "notes": ["Our DFT code projects the states on free atoms' orbitals, made orthogonal by Löwdin's method, and our own script averages over energy, so counts and shares are approximate.", "A shell's centre is the mean energy of the middle 80% of its filled states, over all its element's atoms, and its marks are the means around their 10% and 90% points. Its count includes its share of the bonds, so a formally empty shell has one too.", "What a shell has below the lowest energy that is counted, as in the 2s bands of N, O and F, is left out, so its count can be short.", "Energies are from the valence-band top, and states are counted down to −12 eV. A shell may have gaps between its marks, so its centre is a mean and needn't be a level. Weight in a distant band can pull a mark far out, and the centre too.", "The shares of the highest filled and the lowest empty state are means over any states that are degenerate with them. Those within 0.3 eV can differ, since a flatter band nearby can outweigh that state.", "The rest of the states lies in shells that aren't named, such as most elements' outer s, or in no orbital, as between the atoms. Most metals' empty p shells aren't projected on, so their neighbours' counts and shares take in part of that weight.", "The d shell of Y is wide enough to take in part of the neighbours' states, so its weight in the filled states can be too high.", "The remaining notes are on the crystal's structure and ground state.", "A real form can lie above another if it is made at high pressure or temperature. DFT can also misrank two forms, as r²SCAN puts rutile above anatase, and hcp Co above bcc.", "The gap in r²SCAN is typically 20 to 30% too narrow, by our tests."], "caution": "The crystal's structure or ground state is in some doubt; see the notes after the results.", "values": {"filled_shells": {"Y 4d": {"electrons_per_atom": 1.2, "centre_eV": -2.09, "lower_mark_eV": -3.0, "upper_mark_eV": -0.9}, "O 2p": {"electrons_per_atom": 4.9, "centre_eV": -1.5, "lower_mark_eV": -2.8, "upper_mark_eV": -0.4}}, "shares_within_0.3_eV_of_the_valence_band_top_percent": {"O 2p": 94, "Y 4d": 3, "the rest": 3}, "shares_within_0.3_eV_of_the_conduction_band_bottom_percent": {"Y 4d": 81, "O 2p": 13, "the rest": 6}, "shares_of_the_highest_filled_state_percent": {"O 2p": 96, "Y 4d": 2, "the rest": 2}, "shares_of_the_lowest_empty_state_percent": {"Y 4d": 77, "O 2p": 14, "the rest": 9}}, "structure": {"cell": {"a": 13.947, "b": 3.489, "c": 8.613, "beta": 100.2}, "sites": [["Y", "4i", 0.1353, 0, 0.4875], ["Y", "4i", 0.1906, 0, 0.137], ["Y", "4i", 0.4671, 0, 0.1866], ["O", "2a", 0, 0, 0], ["O", "4i", 0.0291, 0, 0.6569], ["O", "4i", 0.2934, 0, 0.3767], ["O", "4i", 0.3254, 0, 0.0302], ["O", "4i", 0.3724, 0, 0.7177]], "relaxed_in": "r²SCAN", "starting_structure": "a calculated one from the Materials Project"}, "ground_state": {"method": "r²SCAN", "program": "our DFT code", "energy_above_hull_meV_per_atom": 34, "magnetic_order": "none"}, "notes_on_the_results": {"notes": ["The remaining notes are on the crystal's structure and ground state.", "The crystal lies 34 meV per atom above another structure of this formula, a measured one (COD 1513300) in space group Ia-3."]}, "run_times": {"this_property": ["Our DFT code, r²SCAN single point with density of states (15 atoms, 192 k-points, 1,792-point k-mesh for the density of states): 41 s on 16 vCPUs (AMD EPYC)."]}}